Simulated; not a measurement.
{"formula": "Rb2FeCl2F2", "space_group": "C2/m", "property": "magnetic ordering temperature, exchange couplings and magnons", "method": {"name": "r²SCAN+U (U = 2.5 eV on Fe) fit to collinear orders' energies, with a classical Monte Carlo", "program": "The DFT code and UppASD 6.0.2", "known_error": "On oxides and fluorides with a U it was mostly too low, and came within a quarter of the measured ordering temperature for 7 of 9 in our first test but only 1 of 11 in a second, where it gave 0.1 to 2 times the measured one, and it was far too high for a ferromagnetic iodide."}, "notes": ["These values belong to the calculated collinear order, which may well not be the real one, and another order would have others.", "The couplings are from the energies of collinear orders, with the relaxed crystal held. 16 runs were made, in cells of up to 28 atoms. The k-meshes have 18 to 48 points.", "The model leaves out anisotropy, which can hold a collinear order against a small gain.", "The Curie–Weiss temperature is much rougher than an ordering temperature, and can have the wrong sign where couplings compete.", "A coupling's neighbours are the number of such pairs that an atom of its first site has, on average.", "With the same couplings, quantum spins S would have mean-field and Curie–Weiss temperatures (S + 1)/S times as large as these classical ones.", "With a U the couplings and magnons may still be too strong. Classical spins order too low, which can hide that in the temperature.", "The remaining notes are on the crystal's structure and ground state.", "In our tests on five chlorides and bromides, the gap in r²SCAN with a U was up to 1.5 eV too narrow. We have tested no fluoride, whose gap may be several eV too narrow.", "r²SCAN+U can choose the wrong magnetic order, or give one to a crystal that really has none."], "caution": "Some of these results are doubtful; see the notes after them.", "values": {"curie_temperature_K": null, "mean_field_temperature_K": null, "curie_weiss_temperature_K": 14, "model_keeps_the_order": false, "magnon_bandwidth_meV": null, "mean_spins_with_what_they_induce_μB": {"Fe": 4.0}, "chief_couplings": [{"pair": "Fe–Fe", "distance_Å": 3.96, "neighbours": 2, "J_meV": 1.84}, {"pair": "Fe–Fe", "distance_Å": 6.7, "neighbours": 4, "J_meV": -0.01}, {"pair": "Fe–Fe", "distance_Å": 7.19, "neighbours": 4, "J_meV": -0.01}, {"pair": "Fe–Fe", "distance_Å": 7.33, "neighbours": 2, "J_meV": -0.02}, {"pair": "Fe–Fe", "distance_Å": 7.93, "neighbours": 2, "J_meV": -0.05}]}, "structure": {"cell": {"a": 12.793, "b": 3.963, "c": 7.332, "beta": 119.99}, "sites": [["Rb", "4i", 0.1779, 0, 0.7059], ["Fe", "2a", 0, 0, 0], ["Cl", "4i", 0.4562, 0, 0.7285], ["F", "4i", 0.1659, 0, 0.0723]], "relaxed_in": "r²SCAN+U (U = 2.5 eV on Fe)", "starting_structure": "a calculated one from the Alexandria database"}, "ground_state": {"method": "r²SCAN+U", "program": "dft", "energy_above_hull_meV_per_atom": 15, "magnetic_order": "ferromagnetic", "kind_of_order_is_decided_in_this_method": false}, "notes_on_the_results": {"notes": ["They are fitted to E = −Σ J e·e over pairs of unit vectors, so a positive J favours parallel spins. There are 5 couplings, out to 7.9 Å, which take in those of longer bonds. The fit misses the energies by 0.01 meV per spin, where those energies span 3.7 meV per spin.", "All of one atom's couplings add up to: Fe +3.49 meV.", "Cooled in UppASD, the model ends in a spiral or canted state, 0.06 meV per spin below this order. That gain is 3.4% of the cooled state's energy. In that state the Fe–Fe pairs at 6.70 Å that are parallel in this order have a mean cosine of −0.60, and the Fe–Fe pairs at 7.33 Å that are parallel in this order have a mean cosine of −0.70.", "In a classical Monte Carlo (UppASD) the cooled state orders at 1.7 K, against 14 K in mean field. Since that state isn't the collinear order that was calculated, neither of its temperatures is given as a value. Its couplings of over a twentieth of the strongest join the spins only into chains. The Monte Carlo's figure then rests on what little holds the order together, and on the shape of the sample that was simulated, so it isn't given as a value. Whether and where the real crystal orders would also depend on quantum fluctuations and on the anisotropy, which is left out.", "The remaining notes are on the crystal's structure and ground state.", "The magnetic order is undecided, since the lowest states are too close to rank with confidence.", "The gap depends on the order: in r²SCAN+U and on the same k-points, another state, with opposed spins and no net moment, has a gap that is 0.06 eV wider."]}, "run_times": {"this_property": ["r²SCAN+U single point, 10 runs (spin-polarised): from 7 s (14 atoms, 48 k-points) to 25 s (28 atoms, 18 k-points) on 16 vCPUs, summing to 2.5 min.", "r²SCAN+U single point, 6 runs (14 atoms, spin-polarised): from 10 s (30 k-points) to 14 s (36 k-points) on 4 vCPUs (Intel Xeon), summing to 72 s.", "UppASD, classical Heisenberg Monte Carlo temperature scan with the model's ground state (1 spin and 7 couplings per cell, supercells of some thousands of spins): 63 s on 16 vCPUs (AMD EPYC).", "Together these used 61 vCPU-minutes."]}}